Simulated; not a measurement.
{"material": "amorphous Hf₆₇Sc₃₃ oxide", "family": "amorphous high-κ oxides", "design": {"base": "Hf", "second": "Sc", "second_percent": 33, "third": null, "third_percent": 0, "fourth": null, "fourth_percent": 0, "nitrogen": 0}, "nominal_atomic_percent": {"Hf": 23.63, "O": 64.73, "Sc": 11.64}, "method": "The learned potential PET-MAD-S 1.6 cooled 6 melts of about 102 atoms (starting temperature 4200 to 4500 K) at 94 to 280 K/ps, with its pressure corrected to DFT's, to 45% of their starting temperature, and then to 300 K in a few ps. r²SCAN+rVV10 then relaxed each glass's atoms and volume at 0 K. Springs kept the hot anions from pairing. So fast a quench leaves more disorder than a real glass has, and the composition may really crystallise or unmix. VASP then calculated the cells in r²SCAN+rVV10 at one k-point, without spin. A cell counts as relaxed if no force is over 0.15 eV/Å. A learned potential proposes how the ions follow a strain or a field, and directions in which it slides are pinned. That can leave one cell's modulus a fifth too high. The moduli are Voigt's averages, an upper bound. Neighbours are counted within 1.32 times the cation's usual distance to its three nearest anions, and their means are over the cations. The mean bond length averages each kind of bond's median. The formation energy is from the elements' crystals and molecules, whose runs had their own cutoff and k-meshes, with no correction. The electrons' responses are plain r²SCAN's. The spectrum is of independent electrons on a finer mesh, with the empty bands raised by HSE06's shift. Tauc's line is fitted where α is 30,000 to 200,000 per cm, and no gap is given where it ends well below the cells' lowest transitions. The index is at 633 nm, from ε∞ in a finite field, with that spectrum's dispersion.", "check_against_measurements": {"summary": "Against measurements on dense films and bulk glasses of oxides and oxynitrides, this method's mean error, and its root-mean-square error in a change, were: density 1% low and 5% (45 cases); Young's modulus 18% low and 21% (29 cases); index 1% high and 3% (34 cases); dielectric constant κ 3% low and 37% (76 cases); Tauc gap 13% low and 23% (31 cases, and 1 with no value). Over amorphous materials of all sorts, they were 1% high and 2% for 50 bond lengths, and 1% high and 13% for 53 coordination numbers. No formation energy or thermal conductivity was compared.", "properties": {"density": {"bar": "met", "least_change_taken_as_resolved": "12%"}, "Young's modulus": {"bar": "missed, with an error in a change of 21% (23% among films), against a bar of 11% and 64% for predicting no change", "least_change_taken_as_resolved": "26%"}, "refractive index": {"bar": "missed, with an error in a change of 4.1% among films, against a bar of 3.5% and 19% for predicting no change", "least_change_taken_as_resolved": "7%"}, "dielectric constant κ": {"bar": "missed, with an error in a change of 37% (45% among films), against a bar of 15% and 90% for predicting no change", "least_change_taken_as_resolved": "57%"}, "Tauc gap": {"bar": "missed, with an error in a change of 23%, against a bar of 9% and 39% for predicting no change", "least_change_taken_as_resolved": "26%"}, "mean bond length": {"bar": "missed, with an error in a change of 2.7% among films, against a bar of 2% and 22% for predicting no change", "least_change_taken_as_resolved": "4%"}, "mean coordination number": {"bar": "missed, with an error in a change of 13% (15% among films), against a bar of 10% and 69% for predicting no change", "least_change_taken_as_resolved": "17%"}}}, "density_g_per_cm3": {"mean": 7.841, "standard_error": 0.066, "cells": 6}, "youngs_modulus_gpa": {"mean": 138.917, "standard_error": 4.186, "cells": 6}, "refractive_index": {"mean": 2.095, "standard_error": 0.01, "cells": 4}, "static_dielectric_constant": {"mean": 19.887, "standard_error": 0.868, "cells": 4}, "tauc_gap_ev": {"mean": 5.433, "standard_error": 0.017, "cells": 4}, "mean_coordination": {"mean": 6.31, "standard_error": 0.046, "cells": 6}, "mean_bond_length_angstrom": {"mean": 2.107, "standard_error": 0.002, "cells": 6}, "formation_energy_ev_per_atom": {"mean": -3.747, "standard_error": 0.005, "cells": 6}, "reuss_lower_bound_on_youngs_modulus_gpa": 119.273, "neighbours": {"Hf": {"O": {"number": 6.396, "median_distance_angstrom": 2.103}}, "O": {"Hf": {"number": 2.326, "median_distance_angstrom": 2.103}, "Sc": {"number": 1.116, "median_distance_angstrom": 2.115}}, "Sc": {"O": {"number": 6.139, "median_distance_angstrom": 2.115}}}, "spectrum": {"note": "Near and below the gap it includes the defect states that so fast a quench leaves.", "photon_energy_ev": [4.4, 4.9, 5.4, 5.9, 6.4, 6.9, 7.4, 7.9, 8.4], "epsilon_2": [0.0, 0.0, 0.026, 0.353, 1.354, 2.952, 4.346, 5.334, 5.613]}, "notes_on_the_results": {"remarks": ["2 of the 6 melts showed Bragg peaks at first, and ended amorphous only when cooled again, faster.", "HSE06's highest filled and lowest empty levels at Γ, which may be a defect's, lie 5.19, 5.39, 5.42, 5.42 eV apart in the cells. It puts the six levels on each side of the gap 1.18 eV further apart, on average, than r²SCAN does.", "Tauc's line is fitted to the cells' mean r²SCAN spectrum of independent electrons, raised by that much, where α is 30,000 to 200,000 cm⁻¹. α first reaches 10,000 cm⁻¹ at 5.60 eV and 100,000 cm⁻¹ at 6.20 eV.", "The cells' own indices are 2.089, 2.101, 2.119, 2.070, and those cells' mean density is 7.820 g/cm³."]}, "run_times": ["melt and quench on the learned potential PET-MAD-S 1.6 (with VASP's single points, to correct its pressure), 6 runs (102 atoms): 8,802 to 13,677 s each on 4 vCPUs (AMD EPYC).", "r²SCAN+rVV10 relaxation in VASP, 6 runs (102 atoms): 523 to 1,568 s each on 16 vCPUs (AMD EPYC).", "r²SCAN response to a field in VASP, 4 runs (102 atoms): 1,447 to 3,834 s each on 16 vCPUs (AMD EPYC, Intel Xeon).", "r²SCAN+rVV10 force constants in VASP, 4 runs (102 atoms): 661 to 1,668 s each on 16 vCPUs (AMD EPYC, Intel Xeon).", "r²SCAN+rVV10 elastic constants in VASP, 6 runs (102 atoms): 1,134 to 1,996 s each on 16 vCPUs (AMD EPYC, Intel Xeon).", "HSE06 levels in VASP, 4 runs (102 atoms): 347 to 518 s each on 16 vCPUs (AMD EPYC).", "r²SCAN optical spectrum in VASP, 4 runs (102 atoms): 927 to 1,061 s each on 16 vCPUs (AMD EPYC)."]}